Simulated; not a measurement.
{"title": "The residual resistivity of amorphous Ni48Al12O40", "composition, at.%": {"Ni": 47.9, "Al": 12.1, "O": 40.0}, "series": ["The residual resistivity of amorphous Ni–Al–O with Ni:Al about 4:1", "The residual resistivity of amorphous Ni–Al–O with about 40 at.% O"], "method": "The Kubo–Greenwood formula, summed by our own script on the levels and velocities of plane-wave PAW DFT in VASP 6.6.1, in PBEsol, r²SCAN and LDA, all on structures that PBEsol relaxed at 520 eV on 2×2×2 k-points. Each method has one self-consistent run on each cell, on 8 other inequivalent k-points, at 400 eV, with a Gaussian smearing of 0.1 eV and the PBE PAW datasets O, Al and Ni. The moments are collinear and began parallel, but were free to turn over, and no other magnetic order was tried. Each spin's resistivity is fitted alone, and the two are combined in parallel, as if no spin flipped. PBEsol comes first, since r²SCAN tends to overestimate metals' moments. Since weak moments are easily lost, each run's charge first settled without spin, and moments of 0.4 μB on each Ni then had 20 steps of plain mixing, before Pulay's. The atoms' relaxation lacked that care, and may have had smaller moments or none. A periodic cell conducts perfectly by itself, so each one's conductivity, as a mean over directions, was summed with an added scattering rate η of 0.1 to 0.5 eV (a Lorentzian's half width), and fitted to 1/(ρ + aη) + cη. The result is the cells' mean ρ, and the extrapolation is our own. The atoms are at rest, so it leaves out phonons, as well as grain boundaries, surfaces, spin–orbit coupling and localisation beyond the cell.", "structures found by": "Three glasses of 140 atoms in a cube were quenched on the learned potential PET-MAD-XS, which has no spin, with every mass set to 40 u. Each random packing was held at 3200 K for 4 ps, cooled to 960 K at a fixed volume, in 20 ps, and then further at zero pressure. The learned potential PET-MAD relaxed its atoms, and PBEsol then relaxed those and its volume. That is a far faster quench than any real one, and a deposited film may be less dense, differently ordered, partly crystalline or of several phases.", "our tests": "We haven't tested the size of the glass's cell, or the speed of its quench.", "lab check": "This method missed its lab check on glasses. r²SCAN (or PBEsol, for one with moments) was off by a factor of 1.5 on average, where our limit for passing is 1.35, against the measured resistivities of 14 amorphous alloys of transition metals with Si, Al or N. It was too low for 12 of them, and sevenfold too low for the richest in Si. It also put two of Ti with Si in the wrong order, among three pairs that differ only in composition. All were of two elements, only one had N, and none had Cu, Ru, Rh, Ir, B, C, O or two transition metals.", "doubts": ["Its moments began parallel, and its electrons' spins never flip. Unaligned moments or spin–orbit coupling could raise the value. r²SCAN tends to overestimate metals' moments.", "Some of these results are doubtful; see the notes after them."], "results": {"PBEsol": {"the residual resistivity, in µΩ·cm": 422, "the same from each cell alone, µΩ·cm": [376, 432, 459], "the same from η of 0.2 to 0.6 eV, µΩ·cm": 399, "the same for each spin alone, along the starting moments and against them, as a mean over the cells with spin, µΩ·cm": [1300, 630], "states at the Fermi level, per eV and atom": 0.75, "mean and largest size of an atom's moment, μB": [0.26, 1.06], "each cell's net moment and the sum of its atoms' moments' sizes, μB": [[38.9, 38.9], [31.8, 31.9], [37.3, 37.6]]}, "r²SCAN": {"the residual resistivity, in µΩ·cm": 846, "the same from each cell alone, µΩ·cm": [748, 792, 998], "the same from η of 0.2 to 0.6 eV, µΩ·cm": 762, "the same for each spin alone, along the starting moments and against them, as a mean over the cells with spin, µΩ·cm": [3200, 1100], "states at the Fermi level, per eV and atom": 0.36, "mean and largest size of an atom's moment, μB": [0.41, 1.36], "each cell's net moment and the sum of its atoms' moments' sizes, μB": [[60.1, 60.4], [55.6, 56.1], [54.1, 56.7]]}, "LDA": {"the residual resistivity, in µΩ·cm": 374, "the same from each cell alone, µΩ·cm": [331, 394, 398], "the same from η of 0.2 to 0.6 eV, µΩ·cm": 360, "the same for each spin alone, along the starting moments and against them, as a mean over the cells with spin, µΩ·cm": [1000, 590], "states at the Fermi level, per eV and atom": 0.86, "mean and largest size of an atom's moment, μB": [0.21, 0.99], "each cell's net moment and the sum of its atoms' moments' sizes, μB": [[31.8, 31.8], [25.3, 25.4], [30.6, 31.2]]}}, "the methods' range, as % of their mean": 86, "each element's rough share of the states at the Fermi level within the atoms' spheres, in PBEsol, %": {"Ni": 92, "Al": 0, "O": 8}, "the relaxed cells, in PBEsol": {"density, g/cm³": 5.79, "shortest and typical distance from an atom of the first element to the nearest of the second, Å": {"Al–Al": [2.64, 2.99], "Al–O": [1.7, 1.76], "Al–Ni": [2.45, 2.8], "O–O": [2.36, 2.61], "O–Ni": [1.75, 1.87], "Ni–Ni": [2.23, 2.36]}}, "the first cell": {"vectors, Å": [[11.344, 0.0, 0.0], [0.0, 11.344, 0.0], [0.0, 0.0, 11.344]], "atoms, Å": [["O", 0.89, 8.79, 2.47], ["O", 7.39, 8.01, 8.59], ["O", 7.57, 0.58, 3.98], ["O", 8.62, 0.72, 0.87], ["O", 0.64, 8.78, 9.46], ["O", 5.52, 5.85, 5.27], ["O", 7.86, 1.32, 9.51], ["O", 0.35, 1.12, 9.35], ["O", 0.72, 3.07, 4.54], ["O", 2.44, 10.64, 8.14], ["O", 8.51, 8.22, 2.11], ["O", 1.4, 10.86, 10.85], ["O", 2.13, 4.9, 6.11], ["O", 9.62, 8.04, 6.97], ["O", 1.61, 10.96, 3.88], ["O", 9.89, 1.51, 7.36], ["O", 8.34, 6.17, 4.26], ["O", 6.52, 7.57, 11.31], ["O", 1.11, 8.75, 5.33], ["O", 10.02, 1.4, 4.72], ["O", 5.18, 10.77, 4.97], ["O", 11.32, 10.53, 7.53], ["O", 5.6, 2.38, 3.98], ["O", 9.8, 4.16, 5.79], ["O", 3.16, 2.6, 6.7], ["O", 9.26, 4.85, 0.72], ["O", 7.81, 5.81, 7.04], ["O", 6.36, 8.38, 3.9], ["O", 10.28, 7.99, 4.18], ["O", 2.34, 4.31, 9.6], ["O", 10.5, 2.27, 0.56], ["O", 6.02, 10.19, 8.72], ["O", 7.64, 5.15, 10.05], ["O", 6.55, 6.12, 2.1], ["O", 10.62, 4.45, 3.08], ["O", 0.88, 1.04, 1.67], ["O", 0.04, 4.76, 10.89], ["O", 8.38, 3.31, 3.79], ["O", 10.43, 10.46, 5.35], ["O", 6.54, 10.46, 2.19], ["O", 10.45, 7.56, 0.48], ["O", 9.78, 6.52, 9.35], ["O", 6.93, 3.66, 5.8], ["O", 3.06, 2.49, 11.04], ["O", 9.43, 9.39, 9.85], ["O", 10.25, 10.56, 2.8], ["O", 7.14, 1.3, 6.49], ["O", 8.23, 9.66, 4.6], ["O", 9.68, 3.28, 9.54], ["O", 0.48, 3.6, 7.59], ["O", 0.51, 6.64, 7.31], ["O", 7.33, 10.09, 10.9], ["O", 1.24, 1.29, 6.21], ["O", 4.1, 0.24, 10.13], ["O", 8.46, 10.53, 7.7], ["O", 6.56, 2.43, 0.52], ["Al", 7.75, 9.67, 9.15], ["Al", 0.83, 10.69, 9.1], ["Al", 8.69, 6.95, 7.98], ["Al", 6.64, 10.28, 4.01], ["Al", 8.21, 4.93, 5.58], ["Al", 8.26, 0.95, 7.82], ["Al", 7.31, 2.15, 4.77], ["Al", 1.49, 3.13, 6.17], ["Al", 0.18, 9.62, 3.98], ["Al", 9.19, 11.19, 4.15], ["Al", 10.48, 8.02, 10.1], ["Al", 10.85, 2.45, 8.54], ["Al", 10.15, 3.17, 4.33], ["Al", 8.33, 7.99, 3.93], ["Al", 9.85, 9.73, 6.93], ["Al", 9.51, 4.92, 10.21], ["Al", 10.95, 0.66, 6.18], ["Ni", 1.92, 8.18, 10.83], ["Ni", 7.87, 3.64, 0.79], ["Ni", 6.36, 2.4, 9.91], ["Ni", 3.82, 8.05, 9.48], ["Ni", 6.95, 8.95, 1.14], ["Ni", 2.04, 5.01, 7.99], ["Ni", 4.65, 5.57, 11.04], ["Ni", 2.43, 5.04, 1.46], ["Ni", 6.96, 5.78, 0.36], ["Ni", 9.03, 6.53, 1.47], ["Ni", 6.12, 4.58, 9.11], ["Ni", 3.43, 3.89, 3.37], ["Ni", 1.32, 6.96, 2.6], ["Ni", 11.12, 7.39, 5.82], ["Ni", 1.16, 4.46, 3.27], ["Ni", 3.2, 10.17, 11.22], ["Ni", 1.89, 9.53, 6.78], ["Ni", 9.09, 10.63, 11.25], ["Ni", 3.99, 1.05, 0.53], ["Ni", 1.5, 3.57, 11.06], ["Ni", 4.13, 5.92, 8.63], ["Ni", 4.26, 3.83, 7.59], ["Ni", 4.71, 10.44, 1.78], ["Ni", 5.95, 2.96, 2.16], ["Ni", 0.56, 1.17, 11.2], ["Ni", 9.1, 1.92, 10.78], ["Ni", 1.98, 1.49, 4.23], ["Ni", 3.29, 7.07, 1.03], ["Ni", 6.05, 6.96, 9.59], ["Ni", 1.47, 6.1, 4.85], ["Ni", 1.95, 2.54, 2.0], ["Ni", 7.53, 4.83, 2.92], ["Ni", 4.15, 1.53, 2.87], ["Ni", 2.89, 0.84, 7.18], ["Ni", 10.35, 0.76, 1.64], ["Ni", 6.2, 2.76, 7.4], ["Ni", 5.15, 7.81, 2.54], ["Ni", 5.86, 6.03, 7.13], ["Ni", 5.65, 8.43, 7.75], ["Ni", 1.69, 7.44, 8.45], ["Ni", 2.81, 8.17, 4.82], ["Ni", 4.19, 10.32, 8.51], ["Ni", 10.51, 6.24, 3.58], ["Ni", 0.65, 6.34, 0.45], ["Ni", 3.38, 6.35, 3.4], ["Ni", 4.21, 2.4, 5.25], ["Ni", 5.59, 4.24, 4.42], ["Ni", 2.5, 5.98, 10.34], ["Ni", 10.21, 9.1, 1.57], ["Ni", 4.87, 8.5, 0.19], ["Ni", 5.71, 10.87, 10.59], ["Ni", 2.97, 8.93, 2.41], ["Ni", 3.58, 7.59, 7.06], ["Ni", 3.98, 3.41, 1.0], ["Ni", 10.99, 4.3, 1.29], ["Ni", 1.05, 9.78, 0.95], ["Ni", 5.09, 7.65, 5.11], ["Ni", 4.95, 5.25, 2.08], ["Ni", 10.98, 5.23, 6.68], ["Ni", 2.43, 0.02, 2.14], ["Ni", 4.62, 1.45, 8.73], ["Ni", 5.28, 0.57, 6.57], ["Ni", 4.16, 3.5, 9.87], ["Ni", 6.65, 0.74, 1.28], ["Ni", 3.43, 10.79, 4.27], ["Ni", 3.82, 5.45, 5.69], ["Ni", 4.26, 9.65, 6.17]]}, "notes_on_the_results": {"doubts": ["In r²SCAN the cells have so few levels near the Fermi level, in one spin, that the extrapolation is doubtful.", "Above about 300 µΩ·cm, localisation and the functionals' too small gaps matter, so the true value may be far higher.", "The methods differ by over 30%.", "Its elements have begun to part, on the scale of the whole cell, so the value may depend on the cell's size."]}, "run_times": ["melting and quenching, on the learned potential PET-MAD-XS, 3 runs (140 atoms): 1,283 to 1,302 s each on 4 vCPUs (AMD EPYC).", "relaxations with the learned potential PET-MAD, and not DFT, 3 runs (140 atoms): 29 to 31 s each on 4 vCPUs (Intel Xeon).", "PBEsol test for moments, in VASP, 3 runs (140 atoms): 839 to 2,013 s each on 32 vCPUs (AMD EPYC, Intel Xeon).", "PBEsol relaxation, in VASP, 7 runs (140 atoms): 1,193 to 6,431 s each on 32 vCPUs (AMD EPYC, Intel Xeon).", "r²SCAN single point with optical matrix elements, in VASP, 3 runs (140 atoms): 3,993 to 8,865 s each on 32 vCPUs (AMD EPYC).", "PBEsol single point with optical matrix elements, in VASP, 3 runs (140 atoms): 2,165 to 3,028 s each on 32 vCPUs (AMD EPYC, Intel Xeon).", "LDA single point with optical matrix elements, in VASP, 3 runs (140 atoms): 1,894 to 2,898 s each on 32 vCPUs (AMD EPYC)."]}